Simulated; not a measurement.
{"formula": "K2SrInAs2", "space_group": "Pmc2_1", "property": "plasma frequency and Fermi velocity", "method": {"name": "r²SCAN+rVV10", "program": "The DFT code and BoltzTraP2 26.3.1", "known_error": "In our tests on 28 metals, its plasma frequencies missed the measured ones by 13% in the median and were mostly too high, most of all in the magnets Fe and FeSn, at 1.7 and 2.6 times the measured."}, "notes": ["BoltzTraP2 interpolated the bands from 272 irreducible k-points. The sums over the Fermi surface are at 300 K, without spin–orbit coupling. The plasma frequency is Drude's, unscreened. All electrons are taken to have one mean free path λ, which isn't calculated. Correlations that make electrons heavier are left out."], "caution": "The crystal's structure or ground state is in some doubt; see the notes after the results.", "values": {"plasma_frequency_eV": 1.68, "rms_fermi_velocity_1e5_m_per_s": 4.03, "resistivity_times_mean_free_path_1e-16_ohm_m2": 73.0, "lowest_plasma_frequency_eV": 0.51, "highest_plasma_frequency_eV": 2.62, "resistivity_times_mean_free_path_along_best_axis_1e-16_ohm_m2": 31.1, "resistivity_times_mean_free_path_along_worst_axis_1e-16_ohm_m2": 614}, "structure": {"cell": {"a": 4.456, "b": 9.322, "c": 8.716}, "sites": [["K", "2a", 0, 0.1831, 0], ["K", "2b", 0.5, 0.0829, 0.3168], ["Sr", "2a", 0, 0.4501, 0.3976], ["In", "2b", 0.5, 0.3068, 0.7066], ["As", "2a", 0, 0.1618, 0.6004], ["As", "2b", 0.5, 0.4165, 0.1266]], "relaxed_in": "r²SCAN+rVV10", "starting_structure": "a calculated one from the Alexandria database"}, "ground_state": {"method": "r²SCAN+rVV10", "program": "dft", "energy_above_hull_meV_per_atom": 45, "magnetic_order": "none"}, "notes_on_the_results": {"notes": ["The plasma frequency is 2.62 eV along c, 1.15 along a and 0.51 along b, with a root mean square of 1.68. On their own k-mesh, these sums have 0.20 states per eV and atom at the Fermi level.", "The resistivity times λ is 31.1 × 10⁻¹⁶ Ω m² along c, 137 along a and 614 along b, with a harmonic mean of 73.0.", "The remaining notes are on the crystal's structure and ground state.", "The crystal's relaxation moved far from the starting structure."]}, "run_times": {"this_property": ["r²SCAN+rVV10 single point with band energies, 5 runs (12 atoms, 126 k-points): from 16 s (bands at 50 k-points) to 53 s (bands at 320 k-points) on 16 vCPUs (Intel Xeon), summing to 2.9 min.", "BoltzTraP2, band interpolation and Boltzmann transport, 3 runs (12 atoms, 2 bands): from 2 s (50 irreducible k-points) to 2 s (272 irreducible k-points) on 4 vCPUs (Intel Xeon), summing to 6 s.", "Together these used 46 vCPU-minutes."]}}